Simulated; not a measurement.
{"fragment": "Cl", "formula": "Cl", "covered_by": "O*, 18 in the cell, or 14.5 a nm²", "face": "tetragonal MoSi₂(112)", "about": "Part of a network of reactions for the thermal atomic layer deposition of MoSi2 on itself. The slab was cut from the crystal at rev-vdW-DF2's lattice (a = 3.215, c = 7.867 Å), and is 8.3 Å thick, with its lowest 57% of atoms held and Si outermost. In rev-vdW-DF2 it had the lowest surface energy of 19 endings of 9 low-index faces that aren't polar, each in its smallest cell, at chemical potentials midway between those of the film's equilibria with its two neighbouring solids. In rev-vdW-DF2's tests of this slab with Cl, CO and an adatom, a finer k-mesh than the energies' moved an energy of adsorption by up to 0.02 eV (1.8%), a wider cell (where the site was the same) by 0.03 eV (2.3%), and more held layers by 0.09 eV (7.4%), where the percentages are of those energies' mean size. Its outer atoms shift off their symmetric places, in patterns that lie within 0.02 eV a cell of one another. The film is taken to be this form of the crystal, though it may grow in another, or be amorphous.", "method": "Plane-wave PAW DFT in our DFT code. rev-vdW-DF2 made the structures and vibrations, from starts that learned potentials proposed, and r²SCAN+rVV10, optB88-vdW and RPBE are single points on those structures. optB88-vdW is close kin to rev-vdW-DF2, so their agreement shows little. RPBE has no dispersion, so it binds large fragments too weakly, to the slab and to each other. A star marks what is adsorbed. Energies are electronic, with no zero-point energy unless they say so. PET-MAD ran with D3 dispersion. The slab is Mo24Si60, with its lowest 48 atoms held, in a cell of 1.24 nm² by 25 Å, with a dipole correction. Its k-mesh is 2×2 shifted for structures and 3×3 for energies, which are extrapolated from a Gaussian smearing of 0.2 eV. Each energy had a search for lower electronic states. rev-vdW-DF2's also tested for a magnet, and the other methods have spin only where it found one. In a bond or a structure the slab's atoms are marked (s) and the layer's (l), and z is from the slab's highest atom under the layer alone. Atoms count as bonded within 1.22 times the sum of their covalent radii plus 0.1 Å, and hollows of different stacking aren't told apart. Wavenumbers are with the slab held still, so by the reduced mass the stretch of a bond to one of its atoms is too low, by up to about half where that atom is much the lighter. The layer is held still too, so the stretch of a heavy atom's bond to one of its light atoms can be several times too low. The layer's copies are spectators, and whatever the equation names is added to them. Every structure has that same count, which stay whole on the slab but are arranged anew, and its energy is taken against the layer alone, as its own search arranged it, which needn't be the lowest way. What is added can squeeze the spectators into the rest of a small cell, which can cost more than on a wide face at this coverage. Only a metal atom that is added, bare or in a complex, may bond to spectators, and not if one of its ligands is their like. Any other bond to one counts as another species, and so as another step. Whether such a layer would form, or last at a process's temperature, isn't tested here.", "the_layer_alone_in_rev-vdW-DF2": {"copies_by_their_bonds": {"O to 2 Si": 11, "O to 1 Mo and 2 Si": 6, "O to 1 Mo and 1 Si": 1}, "it_rebuilds_the_face": "It moves atoms of the slab by up to about 1.6 Å."}, "known_errors": ["Against 9 binding energies of H, O and small molecules on Ru, Rh and Ir, derived from measurements, the mean absolute error was 0.33 eV (29% of the mean size) in rev-vdW-DF2, 0.49 (43%) in r²SCAN+rVV10, 0.33 (29%) in optB88-vdW and 0.29 (25%) in RPBE. In rev-vdW-DF2, all of them were too strong. RPBE's error is mostly that of NH₃ and two alkanes, which it binds too weakly or not at all. In rev-vdW-DF2, 7 differences between them of over 0.2 eV (0.61 on average) were 25% off, and 100% had the right sign. So rev-vdW-DF2 missed our pass mark (0.2 eV and 25%, with differences under 50% off and 85% right in sign). Trends between faces are barely tested. No measured case had a halogen, a precursor or a large ligand, or was on Mo or a compound.", "That check is of clean faces. Among spectators only two values were checked, water's binding among O on Ru and CO's barrier to burning among O on Rh (with 0.44 of a layer, against the measured 0.5), and the mean absolute error was 0.18 eV (20% of the mean size) in rev-vdW-DF2, 0.33 (37%) in r²SCAN+rVV10, 0.18 (21%) in optB88-vdW and 0.27 (30%) in RPBE. These are too few for a pass.", "A lower arrangement may exist. A fragment that is no step's reactant has seldom had such a start.", "Of 161 random states and tops on covered faces, a search twice as long from another seed found one lower by over 0.1 eV for 29 (18%), by 1.12 eV at most, and only a higher one for 25. It found one for 1 of the 2 that had none.", "In 14 random cases with no spin in the narrower cells, VASP's r²SCAN+rVV10 gave the saddles' heights over their two ends within 0.008 eV of this program's on average (1.0% of their mean size), and 0.04 eV at worst."], "search": "The learned potential PET-MAD relaxed 56 starts, and then 32 changes to the lowest. Some were set aside, as one of the slab's atoms left its site (4 starts). Another learned potential relaxed the lowest again. DFT relaxed 3 of the proposed structures.", "reaction": "Cl(g) → Cl*", "its_energy_eV": {"covered": {"r²SCAN+rVV10": -3.58, "optB88-vdW": -3.43, "RPBE": -2.88, "signs": "agree"}, "clean": {"rev-vdW-DF2": -3.78, "r²SCAN+rVV10": -3.88, "optB88-vdW": -3.77, "RPBE": -3.45}}, "rise_from_the_clean_face_eV": {"r²SCAN+rVV10": 0.3, "optB88-vdW": 0.34, "RPBE": 0.57, "signs": "agree"}, "in_rev-vdW-DF2": {"bonded": "Cl to 1 Si", "bonded_on_the_clean_face": "Cl to 1 Si", "bonds_to_the_slab_Å": {"Cl1–Si(s)": [2.01]}, "bader_charge_e": -0.71, "work_function_eV": {"the_layer_alone": 6.2, "with_it": 5.86}, "to_the_nearest_spectators_Å": ["Cl1–O(l) 2.99", "Cl1–O(l) 3.01", "Cl1–O(l) 3.08"], "structure_Å": "Cl1 0.00 0.00 2.16; Si(s) 0.32 0.26 0.19; O(l) 1.71 1.10 -0.03; O(l) -1.04 0.86 -0.53; O(l) 0.44 -1.17 -0.66"}, "notes_on_the_results": {"doubts": ["Cl*, with the layer, moves an atom of the slab by about 1.63 Å, so it doesn't simply lie on the face as that was cut."]}, "run_times": ["a search for a fragment's layers with the learned potential PET-MAD (105 atoms): 2,355 s on 16 vCPUs (AMD EPYC).", "anneals by molecular dynamics, and relaxations with a learned potential, and not DFT (102 atoms): 101 s on one shared H100.", "relaxations with a learned potential, and not DFT, 2 runs (102 to 103 atoms): 1 to 2 s each on one shared H100.", "rev-vdW-DF2 relaxation of a slab in our DFT code, 7 runs (102 to 103 atoms): 59 to 176 s each on 16 vCPUs (AMD EPYC, Intel Xeon).", "rev-vdW-DF2 single point on a slab in our DFT code, with a search for lower electronic states, 3 runs (102 to 103 atoms): 22 to 547 s each on 16 vCPUs (AMD EPYC, Intel Xeon).", "a search for a fragment's poses with the learned potential PET-MAD (85 atoms): 50 s on 16 vCPUs (AMD EPYC).", "a search for a fragment's poses among spectators with the learned potential PET-MAD (103 atoms): 663 s on 16 vCPUs (AMD EPYC).", "r²SCAN+rVV10 single point on a slab in our DFT code, with a search for lower electronic states, 2 runs (102 to 103 atoms): 142 to 274 s each on 16 vCPUs (AMD EPYC, Intel Xeon).", "optB88-vdW single point on a slab in our DFT code, with a search for lower electronic states, 2 runs (102 to 103 atoms): 37 to 48 s each on 16 vCPUs (AMD EPYC).", "RPBE single point on a slab in our DFT code, with a search for lower electronic states, 2 runs (102 to 103 atoms): 32 to 145 s each on 16 vCPUs (AMD EPYC, Intel Xeon).", "rev-vdW-DF2 force constants of an adsorbate by finite differences in our DFT code (103 atoms): 122 s on 16 vCPUs (AMD EPYC)."]}